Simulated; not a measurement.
{"formula": "LaZn3As3", "space_group": "R-3", "property": "band gap under pressure", "method": {"name": "r²SCAN, from cells of slightly less and more volume with the shape and atoms relaxed, at 0 K", "program": "dft", "known_error": "In our tests of r²SCAN on nine mostly stiff crystals without moments, the gap's dE/d ln V was on average 1.0 eV from the measured one and its dE/dP 7 meV per GPa, though a soft crystal's error per GPa can be many times that."}, "caution": "Some of these results are doubtful; see the notes after them.", "structure": {"cell": {"a": 7.203, "c": 21.233}, "sites": [["La", "6c", 0, 0, 0.1663], ["Zn", "18f", 0.0019, 0.3317, 0.9566], ["As", "18f", 0.0029, 0.3371, 0.079]], "relaxed_in": "r²SCAN", "starting_structure": "a guess, made by putting other elements into another crystal's structure, and relaxing or resizing it with learned potentials"}, "values": {"gap_slope_with_pressure_meV_per_GPa": null, "gap_slope_with_log_volume_eV": null, "least_direct_gap_slope_with_log_volume_eV": -3.12, "hydrostatic_bulk_modulus_GPa": 63.1}, "ground_state": {"method": "r²SCAN", "program": "dft", "energy_above_hull_meV_per_atom": 0, "band_gap_eV": 0.97, "magnetic_order": "none"}, "notes_on_the_results": {"notes": ["With 2% less and more volume (steps of 0.02 in ln V), and the shape and atoms relaxed, the pressure changes by +1.31 and −1.21 GPa, which is a bulk modulus of 63.1 GPa. Each 1% of volume changes a by 0.32% and c by 0.36%.", "The r²SCAN gap changes by −32 meV when squeezed and by −15 meV when stretched. Those make no single slope, as the bottom of the conduction bands moves to another k-point when stretched. The squeezed side alone gives a dE/d ln V of 1.59 eV and the stretched side −0.76, and neither counts as a result.", "The least direct gap changes by +62 meV when squeezed and by −63 meV when stretched, so its dE/d ln V is −3.12 eV and its dE/dP is 49.4 meV per GPa.", "The remaining notes are on the crystal's structure and ground state.", "At its size, the gap in r²SCAN is typically 20 to 40% too narrow, by our tests, and can be under half the real one."]}, "run_times": {"this_property": ["r²SCAN relaxation in a fixed cell, 5 runs (14 atoms, 5×5×5 k-mesh): from 7 s to 21 s (both of those: 4 steps) on 16 vCPUs, summing to 60 s.", "r²SCAN single point with band energies, 3 runs (14 atoms, bands at 15 k-points): from 7 s (50 k-points) to 10 s (81 k-points) on 4 vCPUs (AMD EPYC), summing to 25 s.", "Together these used 18 vCPU-minutes."]}}